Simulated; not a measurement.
{"title": "Ga(C₂H₅)₃(g) → Ga(C₂H₅)₂* + C₂H₅*, at two top atoms that face each other across a trough (bare Al and bare N) on AlN(10-10)", "sort": "dissociative adsorption", "process": "epitaxy on AlN from the vapour, or its doping, pretreatment or contamination", "equation": "Ga(C₂H₅)₃(g) → Ga(C₂H₅)₂* + C₂H₅*", "surface": "AlN(10-10): the unreconstructed m-plane. It is clean. The site is two top atoms that face each other across a trough (Al and N), which are bare. In the equation, * marks a group on the surface.", "molecules": ["triethylgallium"], "series": [{"series": "dissociative adsorption, as the reaction changes (crystal: AlN; face: (10-10); cover of the other sites: none; at two top atoms that face each other across a trough (bare Al and bare N))", "what_changes": "the reaction", "here": "Ga(C₂H₅)₃(g) → Ga(C₂H₅)₂* + C₂H₅*"}, {"series": "dissociative adsorption, as the crystal changes (reaction: Ga(C₂H₅)₃(g) → Ga(C₂H₅)₂* + C₂H₅*; face: (10-10); cover of the other sites: none; site: two top atoms that face each other across a trough)", "what_changes": "the crystal", "here": "AlN, at two top atoms that face each other across a trough (bare Al and bare N)"}, {"series": "dissociative adsorption, as the site changes (reaction: Ga(C₂H₅)₃(g) → Ga(C₂H₅)₂* + C₂H₅*; crystal: AlN; face: (10-10); cover of the other sites: none)", "what_changes": "the site", "here": "at two top atoms that face each other across a trough (bare Al and bare N)"}], "method": {"slab": "The slab has 6 atomic layers, and was built at the bulk's r²SCAN+rVV10 lattice constants. Its lowest two layers are held, as is the underside's ending of H. The top's reconstruction and cover were chosen, and weren't tested against others. For this record DFT relaxed all but the 48 held atoms of the slab's 112 (Al₄₈N₄₈H₁₆), in a periodic cell of 12.42 by 9.95 Å at 90° (1.23 nm²) that is 25 Å high.", "dft": "Plane-wave PAW DFT in our DFT code, with a cutoff of 510 eV (around which the plane waves fade out), a 2×2 mesh of k-points shifted from Γ by 0.5 and 0.5 of a step, Gaussian smearing of 0.02 eV and a dipole correction. Each gas is one molecule in a box, at the same cutoff. Structures were converged on r²SCAN+rVV10's own forces, to 0.03 eV/Å unless a doubt says otherwise, by our optimiser, in which a learned potential only chooses the next point. Each energy is then a single point with a search for lower electronic states, magnetic ones included. The values in HSE06-D3(BJ), rev-vdW-DF2, RPBE and ωB97M-V are such single points on r²SCAN+rVV10's structures, and not those methods' own minima or saddles. RPBE has no dispersion term, so can put a state that dispersion binds, as it does a large adsorbed molecule, far too high.", "search": "Paths were searched with the potential PET-MAD (PET-MAD-S 1.6, learned from r²SCAN without spin), with D3(BJ) added. From 2 choices of reacting atoms it relaxed 129 poses with the bonds half made, tried to climb from 25 of them to saddles, and drove the bonds from 10 other starts, and found 9 paths, repeats included. The choices were of these sorts: Ga(C₂H₅)₂ goes to the Al atom and C₂H₅ to the N atom; Ga(C₂H₅)₂ goes to the N atom and C₂H₅ to the Al atom. 4 of the lowest paths were then tried in DFT. The record gives one that runs downhill from the gas if there is one, and otherwise the lowest, preferring those without side reactions. Each saddle has a negative curvature in DFT, and was followed down on both sides. A lower path, or another reaction altogether, may exist. Any barrier between the gas and the path's start wasn't searched for in DFT.", "zero_point_terms": "They are harmonic, from the vibrations of 15 atoms at and around the reacting bonds, with all the others held. Each is for r²SCAN+rVV10's own states, and needn't suit a method whose value is between others. None is given for a value whose free molecule isn't wholly among those atoms.", "warnings": "The optimiser's points go through the program's interface for dynamics, which can warn of a trajectory's energy whenever the search jumps to an unrelated structure. A real change of electronic state at a given structure shows against its single point, and is then listed as a doubt."}, "known_errors": ["This sort of step missed our check against measurements. Against 3 measured activation energies of hydrides' and HCl's sticking on Si(001) and Ge(001), with zero-point terms added and the lowest of our mechanisms for each, r²SCAN+rVV10 was off by 0.33 eV on average (98% of their mean size), and too low in each. On the same structures the error was 0.26 eV (77%) in HSE06-D3(BJ), 0.21 eV (62%) in rev-vdW-DF2, 0.19 eV (57%) in RPBE. An apparent activation energy of sticking is only a rough measure of the saddle's energy from the gas.", "In 94 random steps of this kind, a second search with two to four times the tries found a path more than 0.1 eV lower, or one with no barrier, in 6, where barriers averaged 1.0 eV. Six slower ones hadn't ended, and neither search can find a mechanism that wasn't among its routes.", "On our structures, mostly of non-metals, VASP's single points repeated 133 of r²SCAN+rVV10's barriers to 0.008 eV on average (1% of their mean size), and 159 reaction energies to 0.012 eV (1%). A finer k-mesh moved such values by under 0.01 eV on average (under 1%), and by 0.17 eV at most.", "Energies are electronic ones, extrapolated to no smearing, with no zero-point, thermal or entropy terms and no spin–orbit coupling. They hold for this slab and coverage, and the slab's size wasn't varied for this case."], "doubts": ["Some of these results are doubtful; see the notes after them."], "reacting_bonds": {"site_and_mechanism": "Ga(C₂H₅)₂ goes to the N atom and C₂H₅ to the Al atom", "bonds_to_form": ["Ga113–N14", "C114–Al2"], "bonds_to_break": ["Ga113–C114"]}, "outcome": "Two saddles were found on the path.", "values": [{"quantity": "barrier"}, {"quantity": "saddle's energy from the gas", "definition": "The energy of saddle 1 less that of the reactants apart. It's negative where the saddle lies below the gas's level.", "eV": {"r²SCAN+rVV10": -2.4, "HSE06-D3(BJ)": -2.7, "rev-vdW-DF2": -2.02, "RPBE": -0.38, "ωB97M-V": -2.46}, "agreement": "The slab's 4 methods with dispersion agree on the sign, and span 0.68 eV, or 28% of r²SCAN+rVV10's value. RPBE, without dispersion, has the same sign as r²SCAN+rVV10."}, {"quantity": "reverse barrier"}, {"quantity": "adsorption energy", "definition": "The energy of the path's start less that of the reactants apart. It's negative where the gas binds, before it reacts. Only places near the reacting sites were searched.", "eV": {"r²SCAN+rVV10": -2.64, "HSE06-D3(BJ)": -2.91, "rev-vdW-DF2": -2.22, "RPBE": -0.52, "ωB97M-V": -2.72}, "agreement": "The slab's 4 methods with dispersion agree on the sign, and span 0.69 eV, or 26% of r²SCAN+rVV10's value. RPBE, without dispersion, has the same sign as r²SCAN+rVV10."}, {"quantity": "reaction energy", "definition": "The energy of the path's end less that of the reactants apart. It's negative where the step releases energy. The product is the minimum in which this path ends, and may not be the lowest.", "eV": {"r²SCAN+rVV10": -2.9, "HSE06-D3(BJ)": -3.24, "rev-vdW-DF2": -2.51, "RPBE": -0.86, "ωB97M-V": -3.0}, "agreement": "The slab's 4 methods with dispersion agree on the sign, and span 0.73 eV, or 25% of r²SCAN+rVV10's value. RPBE, without dispersion, has the same sign as r²SCAN+rVV10."}, {"quantity": "reaction energy to the lowest product found", "definition": "The same equation's energy, to the lowest product of a separate search over sites and conformers, which a learned potential proposed and DFT relaxed. No path to that product was calculated. This case's series take this value. Its route or site, before it relaxed: Ga(C₂H₅)₂ goes to the N atom and C₂H₅ to the Al atom. In it Al2 is bonded to N6, N23, N22 and C114; N14 is bonded to Al10, Al18, Al19 and Ga113; Ga113 is bonded to C128, N14, C121 and N13; C114 is bonded to H119, H120, C115 and Al2. It's the lower of the two in r²SCAN+rVV10, but in RPBE the product of the plain reaction energy lies lower.", "eV": {"r²SCAN+rVV10": -3.07, "HSE06-D3(BJ)": -3.43, "rev-vdW-DF2": -2.63, "RPBE": -0.82, "ωB97M-V": -3.19}, "agreement": "The slab's 4 methods with dispersion agree on the sign, and span 0.80 eV, or 26% of r²SCAN+rVV10's value. RPBE, without dispersion, has the same sign as r²SCAN+rVV10."}], "notes": ["The first path began above the adsorbed complex, and had its top at -2.07 eV from the reactants apart in r²SCAN+rVV10. So the potential also drove the step's bonds from that complex, and DFT tried the lowest of those paths. This record gives the second path. The first's last energy is -2.36 eV.", "No rate is given, since the barrier or the vibrations that were calculated don't support one."], "states": {"about": "All of these are r²SCAN+rVV10's, unless a key names another method. An atom's number is its place in the cell, and a bonded neighbour is any atom within about 1.3 times the sum of the covalent radii, which at a saddle can be a mere contact. Energies count from the surface before the step, with any arriving gas far away. An imaginary wavenumber is from DFT's curvature along a direction that the optimiser's model gave, so its size is a lower limit. Stiff vibrations are the harmonic ones above 1300 cm⁻¹, of the atoms around the reacting bonds alone. A slab's gap and edges are those of the whole thin slab at its k-points, surface states and underside included, so they aren't the material's own. Those points omit Γ, so they can overstate even the slab's gap, and serve only to compare states. Where a molecule has no bound empty level, its LUMO is a state of its box. The dipole is the whole cell's, and is positive where its positive end is on top.", "in_order": [{"state": "the surface before the step", "is": "a minimum", "bonded_neighbours_Å": {"Al2": "N6 1.76, N22 1.84, N23 1.84", "N14": "Al10 1.76, Al19 1.83, Al18 1.83"}, "bader_charges_e": {"Al2": 2.43, "N14": -2.42}, "gap_eV": {"r²SCAN+rVV10": 3.45, "HSE06-D3(BJ)": 4.18}, "band_edges_from_the_vacuum_eV": {"r²SCAN+rVV10": {"highest_filled": -5.82, "lowest_empty": -2.37}, "HSE06-D3(BJ)": {"highest_filled": -6.3, "lowest_empty": -2.12}}, "dipole_e_Å": 0.98}, {"state": "the arriving gas", "is": "a molecule of GaC₆H₁₅", "lengths_Å": {"Ga113–C114": 1.97}, "stiff_vibrations_per_cm": [1448, 3007, 3053], "bonded_neighbours_Å": {"Ga113": "C121 1.97, C114 1.97, C128 1.97", "C114": "H119 1.09, H120 1.10, C115 1.53, Ga113 1.97"}, "bader_charges_e": {"Ga113": 1.27, "C114": -0.36}, "homo_lumo_gap_eV": {"r²SCAN+rVV10": 4.66, "HSE06-D3(BJ)": 5.38}}, {"state": "the path's start", "is": "a minimum", "energy_eV": -2.64, "lengths_Å": {"Ga113–N14": 1.99, "C114–Al2": 3.93, "Ga113–C114": 2.0}, "stiff_vibrations_per_cm": [1440, 3018, 3065], "bonded_neighbours_Å": {"Al2": "N6 1.80, N23 1.88, N22 1.89, H133 1.99, C128 2.34", "N14": "Al10 1.83, Al18 1.88, Al19 1.90, Ga113 1.99", "Ga113": "N14 1.99, C121 2.00, C114 2.00, C128 2.15", "C114": "H120 1.09, H119 1.10, C115 1.52, Ga113 2.00"}, "bader_charges_e": {"Al2": 2.47, "N14": -2.31, "Ga113": 1.38, "C114": -0.32, "sum over the atoms from the gas": -0.28}, "gap_eV": {"r²SCAN+rVV10": 3.22, "HSE06-D3(BJ)": 3.99}, "dipole_e_Å": 1.32, "other_bonds_since_the_reactants": "Al1–C115, Al1–H118, Al2–C128 and Al2–H133 formed"}, {"state": "saddle 1", "is": "a saddle", "energy_eV": -2.4, "lengths_Å": {"Ga113–N14": 2.03, "C114–Al2": 3.32, "Ga113–C114": 2.06}, "angles_deg": {"C114–Ga113–N14": 120, "Ga113–C114–Al2": 67}, "imaginary_wavenumber_per_cm": 116, "stiff_vibrations_per_cm": [1460, 3003, 3040], "bonded_neighbours_Å": {"Al2": "N6 1.77, N22 1.85, N23 1.85", "N14": "Al10 1.83, Al18 1.88, Al19 1.89, Ga113 2.03", "Ga113": "C121 2.01, C114 2.06, C128 2.09, N14 2.03", "C114": "H119 1.10, H120 1.10, C115 1.54, Ga113 2.06"}, "bader_charges_e": {"Al2": 2.43, "N14": -2.31, "Ga113": 1.32, "C114": -0.36, "sum over the atoms from the gas": -0.29}, "gap_eV": {"r²SCAN+rVV10": 3.34, "HSE06-D3(BJ)": 4.1}, "dipole_e_Å": 1.29, "other_bonds_since_the_reactants": "Al1–C115, Al1–H116 and Al10–C122 formed"}, {"state": "intermediate 1", "is": "a minimum", "energy_eV": -2.63, "lengths_Å": {"Ga113–N14": 2.01, "C114–Al2": 2.4, "Ga113–C114": 2.11}}, {"state": "saddle 2", "is": "a saddle", "energy_eV": -2.49, "lengths_Å": {"Ga113–N14": 1.97, "C114–Al2": 2.12, "Ga113–C114": 2.52}, "angles_deg": {"C114–Ga113–N14": 97, "Ga113–C114–Al2": 85}, "imaginary_wavenumber_per_cm": 59, "stiff_vibrations_per_cm": [1422, 2872, 3008], "bonded_neighbours_Å": {"Al2": "N6 1.81, N22 1.90, N23 1.95, C114 2.12", "N14": "Al10 1.85, Al19 1.90, Al18 1.93, Ga113 1.97", "Ga113": "N14 1.97, C121 2.00, C128 2.02, C114 2.52", "C114": "H119 1.10, H120 1.11, C115 1.54, Al2 2.12, Ga113 2.52"}, "bader_charges_e": {"Al2": 2.47, "N14": -2.27, "Ga113": 1.4, "C114": -0.59, "sum over the atoms from the gas": -0.33}, "gap_eV": {"r²SCAN+rVV10": 2.96, "HSE06-D3(BJ)": 3.72}, "dipole_e_Å": 1.53, "other_bonds_since_the_reactants": "Al1–C115 formed"}, {"state": "the path's end", "is": "a minimum", "energy_eV": -2.9, "lengths_Å": {"Ga113–N14": 2.14, "C114–Al2": 2.02, "Ga113–C114": 3.51}, "stiff_vibrations_per_cm": [1432, 2999, 3051], "bonded_neighbours_Å": {"Al2": "N6 1.82, N22 1.92, N23 1.99, C114 2.02", "N14": "Al10 1.83, Al19 1.87, Al18 1.95, Ga113 2.14", "Ga113": "C128 1.98, C121 2.02, N15 2.05, N14 2.14", "C114": "H120 1.09, H119 1.10, C115 1.54, Al2 2.02"}, "bader_charges_e": {"Al2": 2.46, "N14": -2.31, "Ga113": 1.39, "C114": -0.58, "sum over the atoms from the gas": -0.39}, "gap_eV": {"r²SCAN+rVV10": 2.87, "HSE06-D3(BJ)": 3.62}, "dipole_e_Å": 1.33, "other_bonds_since_the_reactants": "Al10–C122, Al10–H125 and N15–Ga113 formed"}]}, "structures": {"about": "Positions in Å of the reacting groups and the atoms that hold them, with the vacuum along +z. The slab is periodic in its plane, so two bonded atoms may be printed a cell apart. The minima and saddles are r²SCAN+rVV10's.", "the path's start": "Al1 1.58 2.59 13.64; Al2 4.70 2.55 13.73; N6 4.66 4.35 13.73; Al10 4.66 -2.43 13.62; N14 4.63 -0.61 13.77; N15 7.74 -0.63 13.74; Al18 3.07 -0.03 12.90; Al19 6.22 -0.03 12.92; N22 3.13 1.86 12.93; N23 6.21 1.86 12.85; Ga113 4.48 0.14 15.61; C114 2.71 0.56 16.47; C115 1.81 1.68 15.96; H116 2.37 2.60 15.74; H117 1.02 1.97 16.65; H118 1.29 1.24 15.09; H119 3.00 0.78 17.50; H120 2.13 -0.37 16.50; C121 5.34 -1.28 16.72; C122 4.94 -2.66 16.19; H123 3.89 -2.71 15.84; H124 5.02 -3.49 16.90; H125 5.62 -3.01 15.38; H126 4.98 -1.19 17.75; H127 6.43 -1.20 16.76; C128 5.64 1.94 15.78; C129 5.39 2.30 17.26; H130 6.20 2.93 17.65; H131 5.33 1.42 17.90; H132 4.46 2.86 17.37; H133 5.83 2.93 15.33; H134 6.60 1.41 15.68", "saddle 1": "Al1 1.57 2.59 13.64; Al2 4.66 2.59 13.55; N6 4.66 4.34 13.74; Al10 4.66 -2.41 13.64; N14 4.67 -0.58 13.79; N15 7.75 -0.66 13.70; Al18 3.09 -0.03 12.93; Al19 6.23 -0.03 12.89; N22 3.10 1.86 12.88; N23 6.20 1.86 12.83; Ga113 4.90 0.23 15.63; C114 3.41 1.43 16.41; C115 1.99 1.76 15.91; H116 1.95 2.82 15.59; H117 1.23 1.72 16.69; H118 1.65 1.02 15.15; H119 3.91 2.37 16.67; H120 3.30 0.90 17.36; C121 5.14 -1.41 16.78; C122 4.66 -2.70 16.13; H123 3.66 -2.60 15.67; H124 4.56 -3.56 16.79; H125 5.40 -3.10 15.40; H126 4.57 -1.26 17.71; H127 6.18 -1.52 17.08; C128 6.54 1.51 15.78; C129 7.02 1.56 17.23; H130 7.83 2.28 17.38; H131 7.37 0.58 17.56; H132 6.20 1.85 17.90; H133 6.28 2.54 15.48; H134 7.33 1.06 15.15", "saddle 2": "Al1 1.57 2.61 13.58; Al2 4.59 2.54 13.83; N6 4.65 4.36 13.74; Al10 4.67 -2.44 13.60; N14 4.73 -0.61 13.79; N15 7.73 -0.68 13.69; Al18 3.10 -0.01 12.95; Al19 6.25 -0.02 12.82; N22 3.10 1.87 12.86; N23 6.17 1.86 12.91; Ga113 5.52 0.03 15.48; C114 3.99 2.01 15.80; C115 2.46 2.06 15.90; H116 2.10 3.06 15.59; H117 2.08 1.95 16.92; H118 1.98 1.24 15.34; H119 4.41 2.90 16.29; H120 4.27 1.22 16.53; C121 5.18 -1.43 16.80; C122 4.58 -2.68 16.16; H123 3.63 -2.46 15.65; H124 4.35 -3.49 16.85; H125 5.29 -3.19 15.47; H126 4.50 -1.07 17.58; H127 6.11 -1.68 17.30; C128 6.99 1.36 15.87; C129 7.55 1.25 17.29; H130 8.32 2.00 17.49; H131 7.99 0.27 17.45; H132 6.76 1.39 18.03; H133 6.63 2.39 15.71; H134 7.79 1.08 15.17", "the path's end": "Al1 1.59 2.59 13.62; Al2 4.59 2.57 13.88; N6 4.65 4.38 13.69; Al10 4.67 -2.49 13.61; N14 4.79 -0.67 13.82; N15 7.68 -0.68 13.73; Al18 3.14 -0.02 13.01; Al19 6.19 0.00 12.78; N22 3.11 1.86 12.87; N23 6.18 1.87 12.91; Ga113 6.35 -0.60 15.29; C114 4.05 2.01 15.75; C115 2.53 2.13 15.95; H116 2.17 3.15 15.75; H117 2.18 1.88 16.96; H118 1.99 1.38 15.33; H119 4.53 2.68 16.47; H120 4.34 1.00 16.03; C121 6.14 -2.42 16.16; C122 4.79 -3.10 15.91; H123 3.96 -2.39 15.83; H124 4.50 -3.79 16.71; H125 4.80 -3.86 15.08; H126 6.25 -2.20 17.22; H127 6.94 -3.14 15.94; C128 7.03 0.96 16.30; C129 6.75 1.02 17.80; H130 7.21 1.89 18.26; H131 7.15 0.14 18.30; H132 5.68 1.06 18.00; H133 6.67 1.88 15.82; H134 8.11 0.89 16.12"}, "notes_on_the_results": {"doubts": ["At saddle 1 none of the step's own bonds is clearly forming or breaking: each is either well beyond a bond's length or little changed by the unstable mode, in which H119 moves most. So it's either a very loose saddle or that of another motion on the way, such as a group's turning. Values that rest on it are this path's, and a better path may lie lower."]}, "run_times": ["relaxations with the learned potential PET-MAD and D3(BJ) (112 atoms): 51 s on 8 vCPUs (AMD EPYC).", "search for the step's paths with the learned potential PET-MAD and D3(BJ) (134 atoms): 6,419 s on 16 vCPUs (AMD EPYC).", "r²SCAN+rVV10 relaxation in our DFT code, with the learned potential PET-MAD choosing the steps, 7 runs (112 to 134 atoms): 81 to 562 s each on 16 vCPUs (AMD EPYC, Intel Xeon).", "r²SCAN+rVV10 single point in our DFT code, with a search for lower electronic states, 15 runs (112 to 134 atoms): 72 to 244 s each on 16 vCPUs (AMD EPYC, Intel Xeon).", "r²SCAN+rVV10 relaxation of a molecule in our DFT code, with the learned potential PET-MAD choosing the steps (22 atoms): 70 s on 8 vCPUs (AMD EPYC).", "r²SCAN+rVV10 single point of a molecule in our DFT code, with a search for lower electronic states (22 atoms): 33 s on 8 vCPUs (AMD EPYC).", "r²SCAN+rVV10 search for saddles and their ends in our DFT code, with the learned potential PET-MAD choosing the steps, 2 runs (134 atoms): 767 to 1,012 s each on 16 vCPUs (Intel Xeon).", "search for the lowest product with the learned potential PET-MAD and D3(BJ) (134 atoms): 670 s on 16 vCPUs (AMD EPYC).", "rev-vdW-DF2 single point in our DFT code, with a search for lower electronic states, 2 runs (112 to 134 atoms): 79 to 225 s each on 16 vCPUs (AMD EPYC, Intel Xeon).", "RPBE single point in our DFT code, with a search for lower electronic states, 2 runs (112 to 134 atoms): 56 to 181 s each on 16 vCPUs (AMD EPYC, Intel Xeon).", "HSE06-D3(BJ) single point in our DFT code, with a search for lower electronic states (134 atoms): 26 s on one H100.", "ωB97M-V single point in our DFT code, with a search for lower electronic states (134 atoms): 54 s on one H100.", "rev-vdW-DF2 single point of a molecule in our DFT code, with a search for lower electronic states (22 atoms): 21 s on 8 vCPUs (AMD EPYC).", "RPBE single point of a molecule in our DFT code, with a search for lower electronic states (22 atoms): 14 s on 8 vCPUs (AMD EPYC).", "HSE06-D3(BJ) single point of a molecule in our DFT code, with a search for lower electronic states (22 atoms): 16 s on one H200.", "ωB97M-V single point of a molecule in our DFT code, with a search for lower electronic states (22 atoms): 17 s on one H200.", "HSE06-D3(BJ) single point in our DFT code, with a search for lower electronic states (112 atoms): 18 s on one H200.", "ωB97M-V single point in our DFT code, with a search for lower electronic states (112 atoms): 44 s on one H200.", "rev-vdW-DF2 single points on 3 structures in our DFT code, with a search for lower electronic states (134 atoms): 215 s on 16 vCPUs (AMD EPYC).", "RPBE single points on 3 structures in our DFT code, with a search for lower electronic states (134 atoms): 253 s on 16 vCPUs (Intel Xeon).", "HSE06-D3(BJ) single points on 3 structures in our DFT code, with a search for lower electronic states (134 atoms): 70 s on one H100.", "ωB97M-V single points on 3 structures in our DFT code, with a search for lower electronic states (134 atoms): 146 s on one H100.", "r²SCAN+rVV10 force constants by finite differences in our DFT code, 8 runs (112 to 134 atoms): 664 to 3,529 s each on 16 vCPUs (AMD EPYC, Intel Xeon).", "r²SCAN+rVV10 force constants by finite differences in our DFT code (22 atoms): 236 s on 8 vCPUs (AMD EPYC).", "search for paths from the adsorbed complex with the learned potential PET-MAD and D3(BJ) (134 atoms): 2,720 s on 8 vCPUs (Intel Xeon).", "r²SCAN+rVV10 search for a saddle in our DFT code, with the learned potential PET-MAD choosing the steps (134 atoms): 276 s on 16 vCPUs (AMD EPYC).", "rev-vdW-DF2 single points on 4 structures in our DFT code, with a search for lower electronic states (134 atoms): 282 s on 16 vCPUs (AMD EPYC).", "RPBE single points on 4 structures in our DFT code, with a search for lower electronic states (134 atoms): 289 s on 16 vCPUs (Intel Xeon 6975P-C).", "HSE06-D3(BJ) single points on 4 structures in our DFT code, with a search for lower electronic states (134 atoms): 72 s on one H100.", "ωB97M-V single points on 4 structures in our DFT code, with a search for lower electronic states (134 atoms): 181 s on one H100."]}